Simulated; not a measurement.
{"formula": "Eu3V2O8", "space_group": "C2", "property": "band gap and magnetic moments under pressure", "method": {"name": "r²SCAN, from cells of slightly less and more volume with the shape and atoms relaxed, at 0 K", "program": "dft", "known_error": "In our tests of r²SCAN on nine mostly stiff crystals without moments, the gap's dE/d ln V was on average 1.0 eV from the measured one and its dE/dP 7 meV per GPa, though a soft crystal's error per GPa can be many times that, and those tests say nothing of a magnet's slopes."}, "notes": ["The remaining notes are on the crystal's structure and ground state.", "r²SCAN can make the volume of a compound of divalent Eu 5% too small.", "r²SCAN puts europium's filled 4f states too high, so the real gap may be much wider than r²SCAN's.", "r²SCAN can choose the wrong magnetic order, or give one to a crystal that really has none."], "caution": "Some of these results are doubtful; see the notes after them.", "values": {"gap_slope_with_pressure_meV_per_GPa": -1.3, "gap_slope_with_log_volume_eV": 0.13, "least_direct_gap_slope_with_log_volume_eV": 0.07, "log_moment_slope_with_log_volume": 0.0, "hydrostatic_bulk_modulus_GPa": 96.5}, "structure": {"cell": {"a": 9.759, "b": 5.519, "c": 7.316, "beta": 115.99}, "sites": [["Eu", "2a", 0, 0, 0], ["Eu", "4c", 0.1991, 0.9446, 0.602], ["V", "4c", 0.0956, 0.4497, 0.784], ["O", "4c", 0.0355, 0.2196, 0.3212], ["O", "4c", -0.0039, 0.7255, 0.2926], ["O", "4c", 0.1706, 0.3988, 0.0404], ["O", "4c", 0.2369, 0.4237, 0.702]], "relaxed_in": "r²SCAN", "starting_structure": "a calculated one from the Open Quantum Materials Database"}, "ground_state": {"method": "r²SCAN", "program": "dft", "energy_above_hull_meV_per_atom": 22, "band_gap_eV": 0.21, "magnetic_order": "ferromagnetic"}, "notes_on_the_results": {"notes": ["With 1% less and more volume (steps of 0.01 in ln V), and the shape and atoms relaxed, in the same magnetic order, the pressure changes by +0.99 and −0.94 GPa, which is a bulk modulus of 96.5 GPa. Each 1% of volume changes a by 0.47%, b by 0.36% and c by 0.21%, and the angles too.", "The r²SCAN gap changes by −1 meV when squeezed and by +1 meV when stretched, so dE/d ln V is 0.13 eV and dE/dP is −1.3 meV per GPa.", "The least direct gap changes by −1 meV when squeezed and by +1 meV when stretched, so its dE/d ln V is 0.07 eV and its dE/dP is −0.7 meV per GPa.", "The integral of the spin density's size, which is 1.65 μB per atom, changes by 0.00% when squeezed and by 0.00% when stretched, so d ln m/d ln V is 0.00. The net moment doesn't change.", "Its elastic constants didn't settle whether the structure is mechanically stable, and these results are for it with its symmetry kept.", "A slope of under 1 eV in the volume is within the method's error, so even its sign is unsure.", "The remaining notes are on the crystal's structure and ground state.", "The crystal's relaxation moved far from the starting structure."]}, "run_times": {"this_property": ["r²SCAN relaxation in a fixed cell, 7 runs (13 atoms, 240 k-points, spin-polarised): from 35 s (2 steps) to 2.2 min (5 steps) on 16 vCPUs (Intel Xeon), summing to 10 min.", "r²SCAN single point with band energies, 3 runs (13 atoms, 240 k-points, bands at 219 k-points, spin-polarised): 82 to 90 s each on 16 vCPUs (Intel Xeon), summing to 4.2 min.", "Together these used 3.9 vCPU-hours."]}}